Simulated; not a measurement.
{"formula": "CaRh2TeO6", "space_group": "R3", "property": "spin–orbit splittings at the band edges", "method": {"name": "r²SCAN with spin–orbit coupling", "program": "dft", "known_error": "In our tests on 11 semiconductors with no atom heavier than tellurium, r²SCAN's split-off energies were typically 5% under the measured ones (in Carrier and Wei, arXiv:cond-mat/0403409), while its gaps are usually too narrow, and its spin splittings have had only one test against measurement (Sakano et al., arXiv:1205.3005)."}, "notes": ["The bands, and so the gap, were made self-consistent with spin–orbit coupling, with no atom moved.", "Coordinates of k are in the reciprocal axes of the conventional cell."], "caution": "The crystal's structure or ground state is in some doubt; see the notes after the results.", "structure": {"cell": {"a": 5.561, "c": 13.295}, "sites": [["Ca", "3a", 0, 0, 0], ["Rh", "3a", 0, 0, 0.2272], ["Rh", "3a", 0, 0, 0.7326], ["Te", "3a", 0, 0, 0.5141], ["O", "9b", 0.0642, 0.3481, 0.8072], ["O", "9b", 0.0928, 0.7133, 0.2912]], "relaxed_in": "r²SCAN", "starting_structure": "a calculated one from the Alexandria database"}, "values": {"r²SCAN_gap_without_the_coupling_eV": 0.86, "r²SCAN_gap_with_the_coupling_eV": 0.81, "valence_top_at": "near k = (0.6, −0.21, 0.19)", "conduction_bottom_at": "near k = (0, 0, 0.25)", "valence_spin_splitting_meV": 56, "conduction_spin_splitting_meV": 44}, "ground_state": {"method": "r²SCAN", "program": "dft", "energy_above_hull_meV_per_atom": 103, "magnetic_order": "none"}, "notes_on_the_results": {"notes": ["Without the coupling, neither edge is a threefold level that lies clear of the other bands, so no split-off energy is given.", "Spins at the valence edge: the band's two branches lie 56 meV apart. The edge is a valley away from the k-points at which time reversal makes them meet, so it has no linear coefficient. Of such points the band comes nearest to the edge at the zone-boundary point k = (0.5, 0, 0.5), 22 meV lower, near which its branches part by 2αk, with α of 0.17 eV Å along [0 1 3], 0.12 roughly along [2 −1 0], and next to nothing at right angles to both.", "Spins at the conduction edge: the band's two branches lie 44 meV apart. The edge lies 0.118 Å⁻¹ from Γ, where time reversal makes them meet, and 51 meV lower than the band there. That is more than the splitting, so the edge has been moved by something else, and no linear coefficient describes it. Close to Γ the band's branches part by 2αk, with α of 0.77 eV Å along [0 0 1] and 0.14 across it, which doesn't count as the edge's.", "The remaining notes are on the crystal's structure and ground state.", "In our tests on compounds of Rh, Ir, Pd, Pt or Au with oxygen or a halogen, so narrow a gap in r²SCAN was typically 45 to 65% narrower than HSE06's, which may itself be too wide."]}, "run_times": {"this_property": ["r²SCAN+SOC single point with band energies (10 atoms, 5×5×5 k-mesh, with a search for the band edges over many further k-points): 15 s on 16 vCPUs (AMD EPYC)."]}}